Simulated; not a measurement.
{"formula": "Ga5P3Se2S", "space_group": "Pmm2", "property": "large polarons", "method": {"name": "r²SCAN, by Fröhlich's model and Feynman's solution of it, from the band masses, the Born charges and the vibrations at Γ", "program": "dft", "known_error": "In our tests on six simple semiconductors and halides, the electrons' coupling lay within 20% of the value that follows from measurements in five (listed by Devreese, arXiv:cond-mat/0004497) and was half of it in CuCl (whose measured phonon we took from memory), and holes, edges of d or f bands and compounds of Pb, Bi or Po weren't tested."}, "notes": ["Spin–orbit coupling is left out. Where an edge is made of the levels of Se, other than s levels, it can change that carrier's mass severalfold, and the other values change with the mass.", "Masses are in electron masses, at the polar phonons' energy from each band edge, and α is the Fröhlich coupling. The model leaves out short-range forces, which can trap a carrier whatever its α.", "Here k is in the reciprocal vectors of the cell that is given.", "The remaining notes are on the crystal's structure and ground state.", "The gap in r²SCAN is typically 20 to 30% too narrow, by our tests."], "values": {"electron_frohlich_coupling": 0.343, "electron_polaron_binding_meV": 12, "electron_polaron_mass_m_e": 0.25, "hole_frohlich_coupling": 0.784, "hole_polaron_binding_meV": 28, "hole_polaron_mass_m_e": 1.2, "mean_longitudinal_polar_phonon_meV": 34}, "structure": {"cell": {"a": 3.85, "b": 11.437, "c": 5.493}, "sites": [["Ga", "1a", 0, 0, 0], ["Ga", "2g", 0, 0.3416, 0.0083], ["Ga", "2h", 0.5, 0.1653, 0.4971], ["P", "1c", 0.5, 0, 0.7511], ["P", "2g", 0, 0.1693, 0.2487], ["Se", "2h", 0.5, 0.3456, 0.7293], ["S", "1b", 0, 0.5, 0.2422]], "relaxed_in": "r²SCAN", "starting_structure": "a calculated one, made by putting other elements into a structure from the Materials Project or the Crystallography Open Database and relaxing it with the learned potential PET-OMat"}, "ground_state": {"method": "r²SCAN", "program": "dft", "energy_above_hull_meV_per_atom": 5, "magnetic_order": "none"}, "notes_on_the_results": {"notes": ["ε∞ is 7.84 and ε₀ is 10.7, and 1/ε∞ − 1/ε₀, as a mean over directions, is 0.0338. The longitudinal polar modes that screen most lie between 12 and 51 meV. One mean stands for them only roughly.", "Electrons, at the zone-boundary point k = (0, 0.5, 0.5): the conductivity mass is 0.24, and α uses ⟨√m⟩² = 0.25. Summed over the polar modes, α is 0.34, and with a mean phonon of 34 meV the length √(ħ/2mω) is 21.2 Å. The polaron is bound by 11.8 meV, and its mass is 0.25. Another valley at Γ, 0.09 eV further from the gap, is left out.", "Holes, at the zone-boundary point k = (0, 0.5, 0): the conductivity mass is 0.95, and α uses ⟨√m⟩² = 1.4. Summed over the polar modes, α is 0.78, and with a mean phonon of 35 meV the length √(ħ/2mω) is 8.7 Å. The polaron is bound by 28.0 meV, and its mass is 1.2. With the band's anisotropy, the coupling is taken to add to the polaron's mass as α = 1.35 would in a round band. By direction and band, the masses run from about 0.36 to 13 or more, so one mass stands for them only roughly."]}, "run_times": {"this_property": ["r²SCAN DFPT Γ-point phonons, permittivity and Born charges with their ground state (11 atoms, 64 k-points, 216-point k-mesh for the density and further k-points of its own for the field's response): 56 s on 16 vCPUs (AMD EPYC).", "r²SCAN single point with band energies, 6 runs (11 atoms, 40 k-points): from 10 s (bands at 2 k-points) to 32 s (bands at 56 k-points) on 4 vCPUs (AMD EPYC), summing to 2.1 min.", "Together these used 23 vCPU-minutes."]}}